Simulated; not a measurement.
{"material": "Al₀.₆₈₇₅Ga₀.₃₁₂₅N/Al₀.₈₇₅Ga₀.₁₂₅N on AlN(0001)", "family": "junctions of wurtzite nitrides and oxides", "design": {"substrate": "AlN", "face": "0001", "first": "Al0.6875Ga0.3125N", "second": "Al0.875Ga0.125N"}, "junction": "Al₀.₆₈₇₅Ga₀.₃₁₂₅N/Al₀.₈₇₅Ga₀.₁₂₅N on AlN(0001)", "substrate": "AlN", "face": "0001", "method": "VASP. Each layer is strained to the substrate's lattice and relaxed in r²SCAN+rVV10. Its band edges are HSE06's, plus the shift that spin–orbit coupling gives the valence edge in r²SCAN. A superlattice of the two, relaxed in r²SCAN, lines them up. An alloy's conduction edge is the centre of its lowest unfolded valley.", "check_against_measurements": {"summary": "Against ten measured wurtzite junctions, all with GaN or ZnO as one side, changes in the barrier for holes were worse than predicting none. That comes from ScAlN on GaN, which missed a second-hand value (Jin et al., 2020, as quoted by Lonergan et al., 2026) by 0.79 eV. Our DFT code gives the same barrier within 0.01, and the cause is unchecked. Scandium was left out of these rules after that was seen. The other nine missed by 0.07 on average, where their measured barriers average only 0.11 and none is over 0.25, so they miss the bar too. Of four barriers for electrons, two came out at about half the measured value, and one at over twice it. Larger barriers are unchecked, and the gaps weren't scored.", "properties": {"barrier for electrons": {"bar": "missed, with only four measured junctions against the six needed, which were 0.18 eV off on barriers that average 0.33", "least_change_taken_as_resolved": "0.35 eV"}, "barrier for holes": {"bar": "missed, with an error in a change of 0.25 eV, or 0.09 without one junction with scandium, where predicting no change has 0.17 and the bar is half of that", "least_change_taken_as_resolved": "0.35 eV"}}, "failed": {"barrier for holes, counting one junction with scandium, which was then left out of the family": "an error in a change of 0.25 eV, against a bar of 0.09 and 0.17 for predicting no change"}}, "limits": "The atoms are at rest and the interfaces abrupt. Each layer is taken as coherent and uniform, whether or not it could be grown so. This method's gaps are mostly too small, by up to about 0.3 eV in cubic III–V compounds, 0.5 in cubic II–VI ones and 0.9 in ZnO, so it can close a narrow gap that is really open. On this polar face the layers' polarisation gives them fields. The barriers are the steps at the interfaces, without those. An alloy's small cell can split its top valence bands without any strain, which lifts its valence edge. The small cell also mixes the valleys, so the conduction edge can lie 0.3 eV above the cell's lowest level, and is then uncertain by about 0.1. The line-up is the mean over two cuts of the alloy's cell, of which the first is shown.", "definition": "A barrier is the step in energy that a carrier meets in passing from the first layer into the second, as the mean of the superlattice's two interfaces. For electrons it is the second layer's conduction edge less the first's, and for holes the first layer's valence edge less the second's.", "barriers_eV": {"HSE06": {"electrons": 0.308, "holes": 0.222}, "HSE06 with spin–orbit coupling": {"electrons": 0.308, "holes": 0.222}}, "alignment_as_calculated": "of type I, with both carriers in the first layer, though its smaller barrier is near enough to zero for the method's error to change the type", "fields_along_0001_in_the_superlattices_layers_MV_per_cm": [-1.6, 1.0], "first_layer": {"material": "Al0.6875Ga0.3125N", "cell": "one special quasirandom structure of 32 atoms", "unstrained_a_by_Vegards_law_A": 3.127, "mean_strain_in_plane_percent": -0.8, "strain_along_growth_axis_percent": 0.57, "mean_tensile_stress_in_plane_GPa": -3.7, "mean_bond_lengths_A": {"Al–N": 1.884, "Ga–N": 1.934}, "band_gap_eV": {"HSE06": 4.799, "HSE06 with spin–orbit coupling": 4.797}, "HSE06_valleys_above_conduction_edge_eV": {"Γ": [0.0], "U": [1.1, 1.11, 1.1], "K": [1.39], "M": [1.96, 2.02, 1.96]}, "r2SCAN_splitting_of_top_two_valence_bands_by_strain_and_the_cells_low_symmetry_eV": 0.019, "structure_before_relaxing": {"cell_A": [[6.204, 0.0, 0.0], [-3.102, 5.373, 0.0], [0.0, 0.0, 10.121]], "symbols": ["Al", "N", "Al", "N", "Al", "N", "Ga", "N", "Al", "N", "Al", "N", "Al", "N", "Ga", "N", "Al", "N", "Ga", "N", "Al", "N", "Ga", "N", "Ga", "N", "Al", "N", "Al", "N", "Al", "N"], "positions_A": [[-0.0, 1.791, 1.265], [-0.0, 1.791, 3.163], [1.551, 0.895, 3.795], [1.551, 0.895, 0.633], [-0.0, 1.791, 6.325], [-0.0, 1.791, 8.223], [1.551, 0.895, 8.856], [1.551, 0.895, 5.693], [-1.551, 4.477, 1.265], [-1.551, 4.477, 3.163], [-0.0, 3.582, 3.795], [-0.0, 3.582, 0.633], [-1.551, 4.477, 6.325], [-1.551, 4.477, 8.223], [-0.0, 3.582, 8.856], [-0.0, 3.582, 5.693], [3.102, 1.791, 1.265], [3.102, 1.791, 3.163], [4.653, 0.895, 3.795], [4.653, 0.895, 0.633], [3.102, 1.791, 6.325], [3.102, 1.791, 8.223], [4.653, 0.895, 8.856], [4.653, 0.895, 5.693], [1.551, 4.477, 1.265], [1.551, 4.477, 3.163], [3.102, 3.582, 3.795], [3.102, 3.582, 0.633], [1.551, 4.477, 6.325], [1.551, 4.477, 8.223], [3.102, 3.582, 8.856], [3.102, 3.582, 5.693]]}, "structure_after_relaxing": {"cell_A": [[6.204, 0.0, 0.0], [-3.102, 5.373, 0.0], [0.0, 0.0, 10.129]], "symbols": ["Al", "N", "Al", "N", "Al", "N", "Ga", "N", "Al", "N", "Al", "N", "Al", "N", "Ga", "N", "Al", "N", "Ga", "N", "Al", "N", "Ga", "N", "Ga", "N", "Al", "N", "Al", "N", "Al", "N"], "positions_A": [[0.004, 1.792, 1.281], [0.033, 1.812, 3.172], [1.553, 0.895, 3.788], [1.551, 0.893, 0.696], [0.008, 1.793, 6.298], [0.006, 1.79, 8.177], [1.551, 0.892, 8.864], [1.554, 0.895, 5.687], [-1.556, 4.474, 1.279], [-1.554, 4.476, 3.183], [-0.007, 3.581, 3.801], [-0.036, 3.563, 0.673], [-1.554, 4.478, 6.296], [-1.586, 4.461, 8.188], [-0.005, 3.582, 8.852], [-0.002, 3.583, 5.697], [3.099, 1.799, 1.268], [3.068, 1.815, 3.16], [4.65, 0.903, 3.81], [4.655, 0.934, 0.679], [3.094, 1.796, 6.312], [3.096, 1.83, 8.2], [4.653, 0.898, 8.85], [4.65, 0.896, 5.758], [1.558, 4.471, 1.275], [1.553, 4.438, 3.221], [3.108, 3.579, 3.804], [3.141, 3.563, 0.614], [1.553, 4.468, 6.309], [1.584, 4.455, 8.205], [3.106, 3.581, 8.846], [3.104, 3.58, 5.693]]}}, "second_layer": {"material": "Al0.875Ga0.125N", "cell": "one special quasirandom structure of 32 atoms", "unstrained_a_by_Vegards_law_A": 3.112, "mean_strain_in_plane_percent": -0.32, "strain_along_growth_axis_percent": 0.25, "mean_tensile_stress_in_plane_GPa": -1.5, "mean_bond_lengths_A": {"Al–N": 1.886, "Ga–N": 1.937}, "band_gap_eV": {"HSE06": 5.328, "HSE06 with spin–orbit coupling": 5.327}, "HSE06_valleys_above_conduction_edge_eV": {"Γ": [0.0], "U": [0.86, 0.86, 0.86], "K": [1.01], "M": [1.7, 1.74, 1.7]}, "r2SCAN_splitting_of_top_two_valence_bands_by_strain_and_the_cells_low_symmetry_eV": 0.08, "structure_before_relaxing": {"cell_A": [[6.204, 0.0, 0.0], [-3.102, 5.373, 0.0], [0.0, 0.0, 10.011]], "symbols": ["Al", "N", "Al", "N", "Al", "N", "Al", "N", "Al", "N", "Al", "N", "Al", "N", "Al", "N", "Al", "N", "Al", "N", "Al", "N", "Ga", "N", "Al", "N", "Al", "N", "Ga", "N", "Al", "N"], "positions_A": [[-0.0, 1.791, 1.251], [-0.0, 1.791, 3.129], [1.551, 0.895, 3.754], [1.551, 0.895, 0.626], [-0.0, 1.791, 6.257], [-0.0, 1.791, 8.134], [1.551, 0.895, 8.76], [1.551, 0.895, 5.631], [-1.551, 4.477, 1.251], [-1.551, 4.477, 3.129], [-0.0, 3.582, 3.754], [-0.0, 3.582, 0.626], [-1.551, 4.477, 6.257], [-1.551, 4.477, 8.134], [-0.0, 3.582, 8.76], [-0.0, 3.582, 5.631], [3.102, 1.791, 1.251], [3.102, 1.791, 3.129], [4.653, 0.895, 3.754], [4.653, 0.895, 0.626], [3.102, 1.791, 6.257], [3.102, 1.791, 8.134], [4.653, 0.895, 8.76], [4.653, 0.895, 5.631], [1.551, 4.477, 1.251], [1.551, 4.477, 3.129], [3.102, 3.582, 3.754], [3.102, 3.582, 0.626], [1.551, 4.477, 6.257], [1.551, 4.477, 8.134], [3.102, 3.582, 8.76], [3.102, 3.582, 5.631]]}, "structure_after_relaxing": {"cell_A": [[6.204, 0.0, 0.0], [-3.102, 5.373, 0.0], [0.0, 0.0, 10.017]], "symbols": ["Al", "N", "Al", "N", "Al", "N", "Al", "N", "Al", "N", "Al", "N", "Al", "N", "Al", "N", "Al", "N", "Al", "N", "Al", "N", "Ga", "N", "Al", "N", "Al", "N", "Ga", "N", "Al", "N"], "positions_A": [[0.008, 1.793, 1.251], [0.006, 1.791, 3.143], [1.551, 0.893, 3.743], [1.551, 0.896, 0.635], [0.003, 1.792, 6.236], [0.034, 1.812, 8.132], [1.551, 0.895, 8.751], [1.551, 0.892, 5.644], [-1.551, 4.479, 1.239], [-1.551, 4.481, 3.133], [-0.004, 3.581, 3.732], [-0.002, 3.58, 0.645], [-1.551, 4.478, 6.247], [-1.551, 4.477, 8.154], [-0.007, 3.579, 8.763], [-0.037, 3.564, 5.622], [3.094, 1.793, 1.251], [3.096, 1.791, 3.143], [4.653, 0.898, 3.729], [4.653, 0.898, 0.707], [3.099, 1.792, 6.236], [3.068, 1.812, 8.132], [4.653, 0.904, 8.773], [4.653, 0.935, 5.626], [1.551, 4.47, 1.249], [1.551, 4.474, 3.148], [3.106, 3.581, 3.732], [3.104, 3.58, 0.645], [1.551, 4.475, 6.242], [1.551, 4.44, 8.191], [3.109, 3.579, 8.763], [3.139, 3.564, 5.622]]}}, "superlattice_before_relaxing": {"cell_A": [[6.204, 0.0, 0.0], [-3.102, 5.373, 0.0], [0.0, 0.0, 30.22]], "symbols": ["Al", "N", "Al", "N", "Al", "N", "Ga", "N", "Al", "N", "Al", "N", "Al", "N", "Ga", "N", "Al", "N", "Ga", "N", "Al", "N", "Ga", "N", "Ga", "N", "Al", "N", "Al", "N", "Al", "N", "Al", "N", "Al", "N", "Al", "N", "Al", "N", "Al", "N", "Ga", "N", "Ga", "N", "Al", "N", "Al", "N", "Al", "N", "Al", "N", "Al", "N", "Al", "N", "Al", "N", "Al", "N", "Al", "N", "Al", "N", "Al", "N", "Al", "N", "Ga", "N", "Al", "N", "Al", "N", "Ga", "N", "Al", "N", "Al", "N", "Al", "N", "Al", "N", "Al", "N", "Al", "N", "Al", "N", "Al", "N", "Al", "N"], "positions_A": [[0.004, 1.792, 1.281], [0.033, 1.812, 3.172], [1.553, 0.895, 3.788], [1.551, 0.893, 0.696], [0.008, 1.793, 6.298], [0.006, 1.79, 8.177], [1.551, 0.892, 8.864], [1.554, 0.895, 5.687], [-1.556, 4.474, 1.279], [-1.554, 4.476, 3.183], [-0.007, 3.581, 3.801], [-0.036, 3.563, 0.673], [-1.554, 4.478, 6.296], [-1.586, 4.461, 8.188], [-0.005, 3.582, 8.852], [-0.002, 3.583, 5.697], [3.099, 1.799, 1.268], [3.068, 1.815, 3.16], [4.65, 0.903, 3.81], [4.655, 0.934, 0.679], [3.094, 1.796, 6.312], [3.096, 1.83, 8.2], [4.653, 0.898, 8.85], [4.65, 0.896, 5.758], [1.558, 4.471, 1.275], [1.553, 4.438, 3.221], [3.108, 3.579, 3.804], [3.141, 3.563, 0.614], [1.553, 4.468, 6.309], [1.584, 4.455, 8.205], [3.106, 3.581, 8.846], [3.104, 3.58, 5.693], [0.004, 1.792, 11.411], [0.033, 1.812, 13.301], [1.553, 0.895, 13.918], [1.551, 0.893, 10.826], [-1.556, 4.474, 11.408], [-1.554, 4.476, 13.312], [-0.007, 3.581, 13.93], [-0.036, 3.563, 10.803], [3.099, 1.799, 11.397], [3.068, 1.815, 13.289], [4.65, 0.903, 13.939], [4.655, 0.934, 10.808], [1.558, 4.471, 11.405], [1.553, 4.438, 13.35], [3.108, 3.579, 13.933], [3.141, 3.563, 10.744], [0.008, 1.793, 16.445], [0.006, 1.791, 18.337], [1.551, 0.893, 18.937], [1.551, 0.896, 15.828], [0.003, 1.792, 21.43], [0.034, 1.812, 23.325], [1.551, 0.895, 23.945], [1.551, 0.892, 20.837], [-1.551, 4.479, 16.433], [-1.551, 4.481, 18.327], [-0.004, 3.581, 18.926], [-0.002, 3.58, 15.838], [-1.551, 4.478, 21.441], [-1.551, 4.477, 23.348], [-0.007, 3.579, 23.957], [-0.037, 3.564, 20.816], [3.094, 1.793, 16.445], [3.096, 1.791, 18.337], [4.653, 0.898, 18.923], [4.653, 0.898, 15.9], [3.099, 1.792, 21.43], [3.068, 1.812, 23.325], [4.653, 0.904, 23.966], [4.653, 0.935, 20.819], [1.551, 4.47, 16.442], [1.551, 4.474, 18.341], [3.106, 3.581, 18.926], [3.104, 3.58, 15.838], [1.551, 4.475, 21.436], [1.551, 4.44, 23.385], [3.109, 3.579, 23.957], [3.139, 3.564, 20.816], [0.008, 1.793, 26.463], [0.006, 1.791, 28.355], [1.551, 0.893, 28.954], [1.551, 0.896, 25.846], [-1.551, 4.479, 26.45], [-1.551, 4.481, 28.344], [-0.004, 3.581, 28.944], [-0.002, 3.58, 25.856], [3.094, 1.793, 26.463], [3.096, 1.791, 28.355], [4.653, 0.898, 28.94], [4.653, 0.898, 25.918], [1.551, 4.47, 26.46], [1.551, 4.474, 28.359], [3.106, 3.581, 28.944], [3.104, 3.58, 25.856]]}, "superlattice_after_relaxing": {"cell_A": [[6.204, 0.0, 0.0], [-3.102, 5.373, 0.0], [0.0, 0.0, 30.22]], "symbols": ["Al", "N", "Al", "N", "Al", "N", "Ga", "N", "Al", "N", "Al", "N", "Al", "N", "Ga", "N", "Al", "N", "Ga", "N", "Al", "N", "Ga", "N", "Ga", "N", "Al", "N", "Al", "N", "Al", "N", "Al", "N", "Al", "N", "Al", "N", "Al", "N", "Al", "N", "Ga", "N", "Ga", "N", "Al", "N", "Al", "N", "Al", "N", "Al", "N", "Al", "N", "Al", "N", "Al", "N", "Al", "N", "Al", "N", "Al", "N", "Al", "N", "Al", "N", "Ga", "N", "Al", "N", "Al", "N", "Ga", "N", "Al", "N", "Al", "N", "Al", "N", "Al", "N", "Al", "N", "Al", "N", "Al", "N", "Al", "N", "Al", "N"], "positions_A": [[0.002, 1.792, 1.254], [0.033, 1.812, 3.152], [1.552, 0.895, 3.773], [1.55, 0.892, 0.657], [0.008, 1.792, 6.288], [0.006, 1.79, 8.172], [1.552, 0.891, 8.856], [1.553, 0.895, 5.677], [-1.551, 4.478, 1.264], [-1.551, 4.477, 3.17], [-0.007, 3.58, 3.787], [-0.038, 3.563, 0.635], [-1.554, 4.477, 6.284], [-1.586, 4.46, 8.18], [-0.005, 3.582, 8.844], [-0.002, 3.581, 5.687], [3.099, 1.792, 1.252], [3.068, 1.811, 3.148], [4.651, 0.903, 3.796], [4.653, 0.935, 0.639], [3.094, 1.796, 6.298], [3.096, 1.83, 8.192], [4.652, 0.897, 8.841], [4.651, 0.896, 5.75], [1.55, 4.475, 1.262], [1.55, 4.439, 3.21], [3.108, 3.578, 3.783], [3.139, 3.564, 0.634], [1.554, 4.467, 6.295], [1.585, 4.454, 8.197], [3.107, 3.581, 8.838], [3.104, 3.579, 5.679], [0.004, 1.791, 11.407], [0.034, 1.812, 13.301], [1.552, 0.896, 13.918], [1.552, 0.892, 10.825], [-1.556, 4.474, 11.407], [-1.553, 4.475, 13.317], [-0.006, 3.579, 13.933], [-0.036, 3.563, 10.802], [3.1, 1.799, 11.395], [3.068, 1.816, 13.293], [4.652, 0.903, 13.938], [4.655, 0.934, 10.807], [1.559, 4.47, 11.404], [1.554, 4.437, 13.356], [3.109, 3.579, 13.939], [3.142, 3.563, 10.742], [0.008, 1.793, 16.442], [0.006, 1.791, 18.336], [1.551, 0.894, 18.94], [1.552, 0.896, 15.821], [0.003, 1.793, 21.439], [0.034, 1.813, 23.335], [1.551, 0.896, 23.958], [1.551, 0.893, 20.841], [-1.55, 4.48, 16.431], [-1.551, 4.481, 18.326], [-0.004, 3.582, 18.93], [-0.001, 3.58, 15.833], [-1.551, 4.478, 21.45], [-1.551, 4.477, 23.358], [-0.007, 3.579, 23.972], [-0.037, 3.564, 20.82], [3.095, 1.792, 16.445], [3.097, 1.791, 18.338], [4.654, 0.899, 18.928], [4.653, 0.898, 15.892], [3.099, 1.793, 21.439], [3.068, 1.813, 23.335], [4.653, 0.905, 23.979], [4.653, 0.935, 20.825], [1.551, 4.47, 16.443], [1.551, 4.475, 18.342], [3.107, 3.582, 18.93], [3.104, 3.58, 15.836], [1.551, 4.475, 21.446], [1.551, 4.44, 23.396], [3.108, 3.579, 23.972], [3.14, 3.564, 20.82], [0.007, 1.793, 26.481], [0.005, 1.791, 28.373], [1.55, 0.893, 28.976], [1.551, 0.897, 25.86], [-1.551, 4.479, 26.468], [-1.551, 4.481, 28.362], [-0.005, 3.581, 28.965], [-0.002, 3.58, 25.87], [3.094, 1.793, 26.482], [3.096, 1.79, 28.373], [4.652, 0.898, 28.963], [4.653, 0.898, 25.932], [1.551, 4.47, 26.479], [1.55, 4.474, 28.377], [3.106, 3.581, 28.966], [3.103, 3.58, 25.871]]}, "run_times": ["r²SCAN+rVV10 relaxation of a strained layer in VASP, 2 runs (32 atoms): 736 to 1,155 s each on 16 vCPUs (AMD EPYC).", "r²SCAN and HSE06 levels of a strained layer in VASP, 2 runs (32 atoms): 827 to 995 s each on 16 vCPUs (AMD EPYC, Intel Xeon).", "r²SCAN levels of a strained layer, without and with spin–orbit coupling, in VASP, 2 runs (32 atoms): 411 to 772 s each on 16 vCPUs (AMD EPYC, Intel Xeon).", "r²SCAN relaxation of the superlattice in VASP, 2 runs (96 atoms): 426 to 656 s each on 60 vCPUs (Intel Xeon)."]}